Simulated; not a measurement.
{"formula": "In2TeSe2", "space_group": "I4_1md", "property": "vacancy", "of": {"defect": "Se vacancy", "charge": 0}, "method": {"name": "r²SCAN+rVV10 supercell, relaxed in a fixed cell", "program": "dft", "known_error": "In 25 pure metals the vacancy's energy was 0.3 eV from the measured one on average and up to 1.1 eV off, and five vacancies other than O's in compounds with a gap were 0.2 to 1.1 eV too low; no alloy or metallic compound was checked, and of magnetic compounds only two oxides, whose O vacancies were 0.3 and 0.9 eV too high."}, "notes": ["It is in a supercell of 60 atoms that repeats every 13.4 Å.", "In the compound the chemical potential of Se is at most its element's, and wherever it is lower, the vacancy costs less by as much.", "Only the neutral defect was calculated, though in a crystal with a gap a charged one may cost less.", "The values leave out spin–orbit coupling.", "The remaining notes are on the crystal's structure and ground state.", "The gap in r²SCAN+rVV10 is typically 20 to 30% too narrow, by our tests.", "With spin–orbit coupling a gap in r²SCAN+rVV10 is usually too narrow, so it needn't be nearer the real one than the gap without."], "structure": {"cell": {"a": 7.698, "c": 11.441}, "sites": [["In", "8b", 0, 0.2301, 0], ["Te", "4a", 0, 0, 0.5944], ["Se", "8b", 0, 0.2458, 0.2265]], "relaxed_in": "r²SCAN+rVV10", "starting_structure": "a calculated one, made by putting other elements into a structure from the Materials Project or the Crystallography Open Database and relaxing it with the learned potential PET-OMat"}, "values": {"formation_energy_with_its_atom_put_in_its_element_eV": 1.92, "the_same_with_no_atom_moved_eV": 2.94, "element_as": "trigonal Se (space group P3_121)", "change_of_net_moment_muB": 0.0}, "ground_state": {"method": "r²SCAN+rVV10", "program": "dft", "energy_above_hull_meV_per_atom": 9, "magnetic_order": "none"}, "notes_on_the_results": {"notes": ["Relaxing moves the nearest atoms: 3 In by between 0.59 Å inwards and 1.34 Å outwards. The distances that shorten by 0.4 Å or more, to under 3.6 Å, are 1 In–In from 3.95 to 2.86 Å, 1 In–Te from 4.51 to 3.06 Å and 1 In–In from 3.95 to 3.49 Å.", "The crystal's gap in r²SCAN+rVV10 is 1.77 eV, and the vacancy leaves no level deep in it, and no free electrons or holes. Its filled levels lie in the valence band or near it, so any electrons that it frees lie that low, which doesn't rule out a deep donor.", "A learned potential (PET-OMat) gave DFT its first guess. It also pushed the atoms around this vacancy to look for other minima, and the lowest that it reached in that way led DFT to the same energy as another starting structure. Also relaxed: the same site from the undistorted crystal, 0.28 eV higher (its largest move is In's 0.56 Å and its shortest new contact is In–In at 3.20 Å)."]}, "run_times": {"this_property": ["The learned potential PET-OMat, relaxations of a supercell with a vacancy (59 atoms, 1 defect position): 58 s on 16 vCPUs (AMD EPYC).", "r²SCAN+rVV10 relaxation in a fixed cell, 4 runs (4 k-points): from 64 s (59 atoms, 6 steps) to 3.0 min (59 atoms, 15 steps) on 16 vCPUs (Intel Xeon), summing to 7.2 min.", "r²SCAN+rVV10 single point, 8 runs (59 atoms): from 42 s to 88 s (both of those: 4 k-points, spin-polarised) on 16 vCPUs (Intel Xeon), summing to 7.7 min.", "r²SCAN+rVV10 single point, 2 runs (10 atoms): 14 s (24 k-points) and 41 s (48 k-points) on 4 vCPUs (Intel Xeon).", "Together these used 4.3 vCPU-hours.", "Its runs, timed or not, include those on the perfect crystal, but not any shared ones behind its element's energy."]}}